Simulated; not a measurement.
{"title": "Os dissolved in Ag", "series": ["Guests in Ag, on the host's site", "Os in elemental metals, on the host's site"], "method": "Plane-wave PAW DFT in our DFT code, in a neutral periodic cell of the ideal crystal, of fixed size, at 0 K, with no zero-point energy or spin–orbit coupling. The learned potential PET-MAD-S 1.6 proposed starting structures, and gives none of the values. r²SCAN relaxed them with quicker settings: a 2×2×2 k-mesh, a smearing of 0.2 eV, coarser grids, larger cores for a host's late metals, and plane waves that fade out around 390 eV. r²SCAN's energies are single points at those structures, on a 6×6×6 mesh (interpolated from a coarser one) with that cutoff at 570 eV and a search for lower electronic and magnetic states, and are extrapolated from a smearing of 0.1 eV to none. PBEsol, RPBE and optB86b-vdW gave single points on the coarse mesh, with spin only where r²SCAN has moments and with those structures stretched to each one's own lattice, and take r²SCAN's correction for the mesh.", "definitions": "A solution energy is that of putting one guest atom in the crystal, and is positive where that costs energy. The guest comes from hexagonal close-packed Os. A removed host atom joins the host. A relaxation volume is by how much the defect would swell a free crystal, from the cell's pressure. The strain energy is roughly what that swelling would take off the solution energy, and hasn't been taken off. A route's highest saddle includes the making of any vacancy, and so is its activation energy in equilibrium, along its easiest direction. Routes and sites that aren't listed aren't compared, and may be lower.", "known_errors": "These solution energies haven't been checked against measurements. In metals, solutes' activation energies by vacancies were on average 6% off the measured ones, and their differences 74%. That misses our mark for the differences. In tests, a final mesh 1.6 times as dense moved 9 solution energies by 0.03 eV on average (0.9% of their size, and 0.06 eV at most). Cells of twice the size moved 15 solution energies by 0.05 eV on average (1.4% of their size, and 0.19 eV at most). VASP in our DFT code's place moved 9 solution energies by 0.01 eV on average (0.3% of their size, and 0.03 eV at most).", "host": {"name": "Ag", "structure": "face-centred cubic", "space_group": "Fm-3m (225)", "r²SCAN lattice constants, Å": [4.105, 4.105, 4.105], "r²SCAN bulk modulus, GPa": 104, "supercell": "108 sites, at least 12.31 Å from their images"}, "sites": {"on the Ag site": {"solution energy, eV": {"r²SCAN": 3.01, "PBEsol": 2.73, "RPBE": 2.99, "optB86b-vdW": 2.78}, "agreement": "r²SCAN, PBEsol, RPBE and optB86b-vdW put it from 2.73 to 3.01 eV, a spread of 9% of r²SCAN's value.", "in r²SCAN": {"guest's nearest atoms' distances, Å": {"Ag": [2.87, 2.87, 2.87, 2.87, 2.87, 2.87, 2.87, 2.87, 2.87, 2.87, 2.87, 2.87]}, "guest's Bader charge, e": -0.18, "guest's Bader volume, Å³": 19.4, "guest's moment, μB": 0.87, "relaxation volume, Å³": -4.4, "those distances in the perfect crystal, Å": {"Ag": [2.9, 2.9, 2.9, 2.9, 2.9, 2.9, 2.9, 2.9, 2.9, 2.9, 2.9, 2.9]}, "guest's distance from the site, Å": 0.0, "largest move of a host atom, Å": 0.04, "strain energy of the fixed cell, eV": 0.0, "atoms around the guest (x y z from it, Å)": "Ag -2.03 -2.03 0.00; Ag 0.00 -2.03 2.03; Ag -2.03 0.00 2.03; Ag 2.03 -2.03 0.00; Ag 0.00 -2.03 -2.03; Ag 2.03 0.00 2.03; Ag -2.03 0.00 -2.03; Ag 0.00 2.03 2.03; Ag -2.03 2.03 0.00; Ag 2.03 0.00 -2.03; Ag 0.00 2.03 -2.03; Ag 2.03 2.03 0.00"}}}, "compared": {"each route's highest saddle over the guest on its lowest site, eV": {"by vacancies": {"r²SCAN": 2.15, "PBEsol": 2.65, "RPBE": 1.98, "optB86b-vdW": 2.49}}}, "run_times": ["r²SCAN relaxation of the perfect supercell, in our DFT code (108 atoms): 87 s on 16 vCPUs (AMD EPYC).", "r²SCAN single points at the full cutoff, on the fine mesh with a search for lower electronic states, and on the coarse mesh, in our DFT code, 2 runs (108 atoms): 49 to 67 s each on one H100.", "single points in PBEsol, RPBE, optB86b-vdW, in our DFT code, 2 runs (108 atoms): 11 to 49 s each on one H100.", "relaxations of a reference crystal or molecule in each functional, in our DFT code, 4 runs (1 to 2 atoms): 12 to 28 s each on 8 vCPUs (AMD EPYC, Intel Xeon).", "a search for single sites' forms with the learned potential PET-MAD-S 1.6, which only proposes structures (108 atoms): 59 s on 4 vCPUs (Intel Xeon).", "r²SCAN relaxations of one site, in our DFT code (108 atoms): 657 s on 8 vCPUs (AMD EPYC 9755)."]}